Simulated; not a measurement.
{"material": "amorphous Ba₀.₉La₀.₁O₁.₀₅ on GaN", "family": "amorphous insulators on GaN and silicon carbide", "design": {"channel": "GaN", "host": "Ba", "guest": "La", "share": 0.1, "nitrogen": 0}, "what": "one cell of amorphous Ba₀.₉La₀.₁O₁.₀₅", "formula": "Ba39La4O45", "method": "Quenched from the melt with the learned potential PET-MAD, which also gave the vibrations, and relaxed with its cell in r²SCAN (our DFT code). The gap with vibrations is from one snapshot, so its difference from the gap at rest is noisy. A gap is at Γ. It passes over one filled level for every 20 anions, and up to as many empty ones that are spread over fewer than ten atoms. The optical permittivity is from r²SCAN in VASP.", "check_against_measurements": {"summary": "Barriers for holes were compared with 18 photoemission values from three groups, mostly of simple oxides on GaN. A change of insulator within one group's values was 0.63 eV off, against 1.03 eV for predicting no change, but among the metal oxides alone it was hardly better than predicting no change. Barriers for electrons failed the same check (1.6 eV off, no better than no change), and oxynitrides, the interface's own dipole and the other properties are unchecked.", "properties": {"barrier for holes": {"bar": "missed, with an error in a change of 0.63 eV, where 0.5 was allowed and predicting no change gives 1.03", "least_change_taken_as_resolved": "0.65 eV"}}, "failed": {"barrier for electrons": "an error in a change of 1.63 eV, against a bar of 0.50 and 1.60 for predicting no change"}}, "known_limit": "Against 12 measured cases on GaN and SiC, ten of this method's conduction edges were within about 0.8 eV, as often high as low. MgO's was about 3 eV too low, and that of an oxide of Al and Ti 1.5 eV too high. So a change in the barrier for electrons between insulators was no better than predicting none.", "caveats": ["By our own rule, a cell is partly crystallised if its cations' strongest Bragg peak is over half a perfect crystal's. Glassy ones have 0.15 to 0.4 of it, and some lie between.", "The hybrid's gaps of these glasses can miss those of real films by about 2 eV either way. Silica's is 9.9 eV against a measured 8.9 (Afanas'ev and Stesmans, 2000), and MgO's barriers on GaN are 2.3 eV for holes and 0.1 for electrons, against a measured 1.2 and 2.8 (Supardan and colleagues, 2019)."], "quench_ps": 13.8, "partly_crystallised": false, "gap_ev": {"r2scan": 2.174, "hse06": 3.025, "dielectric_dependent_pbe0": 3.925, "dielectric_dependent_pbe0_with_vibrations": 3.681}, "cations": {"Ba": {"anions_around": 4.564, "median_bond_angstrom": 2.632}, "La": {"anions_around": 5.0, "median_bond_angstrom": 2.389}}, "largest_force_left_ev_angstrom": 0.026, "structure_from_learned_potential": {"lattice_angstrom": [[13.021, 0.0, 0.0], [0.0, 13.021, 0.0], [0.0, 0.0, 13.021]], "sites_fractional": [["O", 0.798, 0.8319, 0.3632], ["O", 0.4646, 0.0968, 0.3682], ["O", 0.4414, 0.1188, 0.0677], ["Ba", 0.7081, 0.5619, 0.9108], ["O", 0.5666, 0.9912, 0.853], ["Ba", 0.7359, 0.9323, 0.5153], ["O", 0.1577, 0.4538, 0.6348], ["O", 0.5106, 0.6176, 0.2907], ["Ba", 0.0914, 0.3012, 0.5367], ["Ba", 0.9235, 0.787, 0.7765], ["O", 0.2353, 0.3086, 0.1192], ["Ba", 0.1949, 0.9786, 0.2129], ["O", 0.3332, 0.1405, 0.8051], ["Ba", 0.9689, 0.3157, 0.9946], ["O", 0.9651, 0.2334, 0.4004], ["Ba", 0.4158, 0.949, 0.9829], ["Ba", 0.2655, 0.1662, 0.982], ["O", 0.6913, 0.258, 0.6295], ["Ba", 0.7692, 0.4597, 0.5476], ["Ba", 0.1586, 0.8116, 0.9513], ["O", 0.0245, 0.9433, 0.8324], ["O", 0.1248, 0.3761, 0.885], ["O", 0.9173, 0.3149, 0.6419], ["O", 0.7523, 0.3395, 0.3906], ["O", 0.8327, 0.5826, 0.4038], ["Ba", 0.5263, 0.4279, 0.7086], ["O", 0.7208, 0.0952, 0.3996], ["Ba", 0.4826, 0.8775, 0.7153], ["O", 0.3152, 0.8236, 0.2594], ["O", 0.8226, 0.7172, 0.9335], ["O", 0.8912, 0.0456, 0.5702], ["Ba", 0.9743, 0.1085, 0.7291], ["O", 0.7178, 0.5039, 0.7334], ["Ba", 0.6269, 0.1576, 0.0015], ["Ba", 0.2256, 0.9939, 0.7416], ["La", 0.4202, 0.71, 0.1735], ["O", 0.3079, 0.6659, 0.505], ["O", 0.5787, 0.8008, 0.5468], ["Ba", 0.2553, 0.4585, 0.0016], ["Ba", 0.6762, 0.8545, 0.9593], ["O", 0.1364, 0.1318, 0.6134], ["Ba", 0.5677, 0.2426, 0.4585], ["Ba", 0.3265, 0.1263, 0.5049], ["Ba", 0.42, 0.6661, 0.8978], ["O", 0.3473, 0.9569, 0.5956], ["O", 0.592, 0.5458, 0.5399], ["Ba", 0.6654, 0.6842, 0.3813], ["Ba", 0.4257, 0.5158, 0.4395], ["Ba", 0.2425, 0.6219, 0.6745], ["O", 0.4273, 0.2883, 0.6072], ["Ba", 0.8225, 0.1748, 0.2369], ["Ba", 0.9321, 0.7344, 0.4601], ["Ba", 0.9643, 0.6208, 0.0091], ["O", 0.4848, 0.3622, 0.3308], ["O", 0.3634, 0.5019, 0.7983], ["Ba", 0.0507, 0.0349, 0.4463], ["O", 0.2225, 0.9828, 0.0208], ["Ba", 0.3933, 0.2269, 0.2283], ["Ba", 0.6397, 0.4021, 0.2411], ["Ba", 0.0114, 0.4774, 0.7623], ["Ba", 0.9206, 0.425, 0.3347], ["Ba", 0.9329, 0.0317, 0.9925], ["Ba", 0.2707, 0.3293, 0.7397], ["Ba", 0.3882, 0.8272, 0.4551], ["O", 0.0403, 0.7659, 0.1174], ["O", 0.2926, 0.6412, 0.0714], ["La", 0.7748, 0.3161, 0.7849], ["Ba", 0.5192, 0.1565, 0.7448], ["O", 0.5181, 0.7881, 0.0521], ["Ba", 0.5974, 0.0322, 0.2577], ["O", 0.2023, 0.1307, 0.3474], ["O", 0.8154, 0.752, 0.6127], ["O", 0.9026, 0.3467, 0.1733], ["O", 0.0032, 0.0755, 0.1721], ["Ba", 0.1542, 0.716, 0.2623], ["La", 0.6587, 0.6757, 0.6504], ["O", 0.7622, 0.9953, 0.082], ["O", 0.8647, 0.1895, 0.8859], ["O", 0.0587, 0.8605, 0.3447], ["Ba", 0.9068, 0.885, 0.2116], ["O", 0.326, 0.814, 0.8267], ["O", 0.8635, 0.4443, 0.9078], ["Ba", 0.0931, 0.239, 0.2349], ["La", 0.8203, 0.2017, 0.5114], ["O", 0.5887, 0.7104, 0.805], ["O", 0.0538, 0.6597, 0.8406], ["O", 0.6115, 0.2958, 0.8505], ["O", 0.6354, 0.2184, 0.1858]]}, "structure_after_r2scan": {"lattice_angstrom": [[13.193, 0.192, 0.075], [0.192, 12.323, 0.231], [0.075, 0.231, 13.12]], "sites_fractional": [["O", 0.7436, 0.8518, 0.3436], ["O", 0.4878, 0.0546, 0.3982], ["O", 0.4481, 0.1083, 0.0652], ["Ba", 0.7089, 0.5454, 0.9011], ["O", 0.564, 0.9674, 0.8321], ["Ba", 0.7269, 0.9327, 0.5173], ["O", 0.0659, 0.5777, 0.6263], ["O", 0.5025, 0.6016, 0.2856], ["Ba", 0.0619, 0.3786, 0.5443], ["Ba", 0.9366, 0.7792, 0.7864], ["O", 0.2356, 0.2857, 0.1397], ["Ba", 0.1661, 0.9681, 0.1901], ["O", 0.3498, 0.1312, 0.8], ["Ba", 0.9764, 0.2916, 0.0053], ["O", 0.9487, 0.3089, 0.4024], ["Ba", 0.4164, 0.9438, 0.9709], ["Ba", 0.2729, 0.1807, 0.9798], ["O", 0.711, 0.2162, 0.6106], ["Ba", 0.762, 0.4274, 0.5261], ["Ba", 0.1639, 0.7936, 0.9684], ["O", 0.0473, 0.9301, 0.8305], ["O", 0.1323, 0.3364, 0.8899], ["O", 0.9205, 0.304, 0.6491], ["O", 0.725, 0.4058, 0.3111], ["O", 0.8416, 0.593, 0.4419], ["Ba", 0.5276, 0.4357, 0.7003], ["O", 0.7647, 0.1036, 0.3825], ["Ba", 0.4781, 0.8564, 0.7055], ["O", 0.3079, 0.8286, 0.2553], ["O", 0.8128, 0.7117, 0.9229], ["O", 0.9493, 0.0352, 0.5728], ["Ba", 0.0147, 0.1255, 0.7385], ["O", 0.7358, 0.4909, 0.7176], ["Ba", 0.6224, 0.1574, 0.0092], ["Ba", 0.2346, 0.9774, 0.7625], ["La", 0.4118, 0.7054, 0.1693], ["O", 0.2893, 0.6627, 0.4646], ["O", 0.5813, 0.7991, 0.5419], ["Ba", 0.1851, 0.464, 0.0493], ["Ba", 0.6692, 0.8463, 0.9562], ["O", 0.1637, 0.217, 0.613], ["Ba", 0.5841, 0.2234, 0.44], ["Ba", 0.328, 0.1501, 0.5118], ["Ba", 0.4079, 0.6322, 0.8908], ["O", 0.2998, 0.9407, 0.5798], ["O", 0.5981, 0.5378, 0.5332], ["Ba", 0.6624, 0.6694, 0.3767], ["Ba", 0.4247, 0.5024, 0.4492], ["Ba", 0.2395, 0.6635, 0.6509], ["O", 0.4447, 0.2873, 0.5986], ["Ba", 0.8063, 0.2219, 0.2356], ["Ba", 0.9551, 0.7146, 0.5174], ["Ba", 0.9399, 0.6461, 0.0561], ["O", 0.4503, 0.3371, 0.3384], ["O", 0.3484, 0.5171, 0.7387], ["Ba", 0.121, 0.9869, 0.4854], ["O", 0.228, 0.9861, 0.0088], ["Ba", 0.3865, 0.1774, 0.2385], ["Ba", 0.5671, 0.4125, 0.2114], ["Ba", 0.0122, 0.485, 0.798], ["Ba", 0.8967, 0.4779, 0.2975], ["Ba", 0.9249, 0.9996, 0.0037], ["Ba", 0.2758, 0.3166, 0.7356], ["Ba", 0.4041, 0.8601, 0.4343], ["O", 0.0164, 0.8271, 0.1139], ["O", 0.2958, 0.6323, 0.0679], ["La", 0.7856, 0.2996, 0.7811], ["Ba", 0.5393, 0.1505, 0.737], ["O", 0.5113, 0.7631, 0.039], ["Ba", 0.6293, 0.0003, 0.2509], ["O", 0.2093, 0.1015, 0.346], ["O", 0.812, 0.7784, 0.6314], ["O", 0.0129, 0.4525, 0.1401], ["O", 0.9818, 0.1142, 0.1605], ["Ba", 0.1784, 0.6975, 0.3204], ["La", 0.6756, 0.6653, 0.6455], ["O", 0.7411, 0.9906, 0.0798], ["O", 0.8833, 0.1694, 0.8775], ["O", 0.0553, 0.839, 0.3765], ["Ba", 0.9066, 0.9149, 0.2643], ["O", 0.3215, 0.7979, 0.8186], ["O", 0.8546, 0.4153, 0.9085], ["Ba", 0.0935, 0.244, 0.2614], ["La", 0.8609, 0.178, 0.5157], ["O", 0.5724, 0.6761, 0.7864], ["O", 0.0522, 0.6391, 0.9087], ["O", 0.6158, 0.2984, 0.8443], ["O", 0.6255, 0.2106, 0.1937]]}, "run_times": ["r²SCAN and HSE06 on the channel's crystal in our DFT code (4 atoms): 11 s on 16 vCPUs (Intel Xeon).", "melt, quench and vibrations of the glass with PET-MAD, 6 runs (88 atoms): 1,085 to 1,331 s each on 4 vCPUs (AMD EPYC).", "r²SCAN relaxation of the glass in our DFT code, 6 runs (88 atoms): 281 to 1,366 s each on 16 vCPUs (AMD EPYC, Intel Xeon).", "levels of the glass in our DFT code, once with HSE06 and twice with dielectric-dependent PBE0, 6 runs (88 atoms): 276 to 841 s each on 16 vCPUs (AMD EPYC, Intel Xeon).", "melt and quench of the insulator on the channel with PET-MAD, 10 runs (269 atoms): 839 to 2,371 s each on 16 vCPUs (AMD EPYC).", "r²SCAN relaxation of the stack in our DFT code, 10 runs (359 atoms): 612 to 1,349 s each on 16 vCPUs (AMD EPYC, Intel Xeon)."]}